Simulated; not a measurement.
{"formula": "SrMnF6", "space_group": "R-3m", "property": "magnetic ground state among collinear orders", "method": {"name": "r²SCAN+U (U = 1.7 eV on Mn)", "program": "dft", "known_error": "On oxides and halides with a U in our tests, it told rightly whether a magnet has a net moment or is an antiferromagnet in 158 of 184, missed measured ordered moments by 0.3 μB on average, and gave an order to 10 of 11 that really have none."}, "notes": ["The moments are spins alone, and a site's is that within a sphere whose radius is about 0.4 of its atom's shortest bond.", "In our tests on five chlorides and bromides, the gap in r²SCAN with a U was up to 1.5 eV too narrow. We have tested no fluoride, whose gap may be several eV too narrow."], "caution": "Some of these results are doubtful; see the notes after them.", "values": {"magnetic_order": "ferromagnetic", "kind_of_order_is_decided_in_this_method": false, "net_moment_μB_per_formula_unit": 3.0, "magnetisation_T": 0.35, "site_moments_μB": {"Mn": 2.49}, "list_of_orders": [{"order": "spins opposed in half of the Mn–Mn pairs at 4.69 Å", "energy_meV_per_magnetic_atom": -0.2}, {"order": "spins opposed in 2/3 of the Mn–Mn pairs at 4.69 Å", "energy_meV_per_magnetic_atom": -0.2}, {"order": "spins opposed in all of the Mn–Mn pairs at 4.69 Å", "energy_meV_per_magnetic_atom": -0.2}, {"order": "spins opposed in 1/3 of the Mn–Mn pairs at 4.69 Å", "energy_meV_per_magnetic_atom": -0.2}, {"order": "parallel spins", "energy_meV_per_magnetic_atom": 0}]}, "structure": {"cell": {"a": 7.117, "c": 6.775}, "sites": [["Sr", "3a", 0, 0, 0], ["Mn", "3b", 0, 0, 0.5], ["F", "18h", 0.1168, 0.8832, 0.6614]], "relaxed_in": "r²SCAN+U (U = 1.7 eV on Mn)", "starting_structure": "a calculated one from the Materials Cloud three-dimensional crystals database, as copied in the data set Massive Atomic Diversity"}, "ground_state": {"method": "r²SCAN+U", "program": "dft", "energy_above_hull_meV_per_atom": 0}, "notes_on_the_results": {"notes": ["By their coarse meshes of k-points, the list's energies can be several meV off.", "The lowest orders that were compared lie within 1 meV per magnetic atom of each other, so in this method the crystal would order only below about 10 K, if at all, unless other pairs of spins couple more strongly.", "The magnetic order is undecided, since the lowest states are too close to rank with confidence. One of them has opposed spins and no net moment, and the values are for another.", "No state is clearly lower than this one, of those found from six collinear starts. The list's distances and energies, per Mn, are from rougher runs with fewer k-points, on the structure relaxed from parallel spins. With the full k-points, and relaxed only where that promised a gain, the best other state lies 0.2 meV per Mn lower. That is so slight that parallel spins are shown by convention. The gap depends on the order: in r²SCAN+U and on the same k-points, another state, with opposed spins and no net moment, has a gap that is 0.09 eV wider. In the rougher runs, an opposed order at −0.2 meV per Mn has a gap in r²SCAN+U that is 0.21 eV wider than parallel spins'. The list leaves out the state without moments, which lies at +3620."]}}